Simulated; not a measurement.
{"formula": "Ni3Cr10O18", "space_group": "P-3", "property": "magnetic ground state among collinear orders", "method": {"name": "r²SCAN+U (U = 2.4 eV on Ni and 1 eV on Cr)", "program": "dft", "known_error": "On oxides and halides with a U in our tests, it told rightly whether a magnet has a net moment or is an antiferromagnet in 158 of 184, missed measured ordered moments by 0.3 μB on average, and gave an order to 10 of 11 that really have none. Its competing phases and elements may have used any of our builds. Put on one zero, their energies agreed within 0.13 meV per atom in nine of ten, but about one magnetic run in fifty ended in another state."}, "notes": ["The moments are spins alone, and a site's is that within a sphere whose radius is about 0.4 of its atom's shortest bond.", "A label such as Ni1 counts that element's sites, in the structure's order.", "In our tests on oxides, the gap in r²SCAN with a U missed measured ones by 0.5 eV on average, and was about as often too wide as too narrow."], "caution": "Some of these results are doubtful; see the notes after them.", "values": {"magnetic_order": "antiferromagnetic", "kind_of_order_is_decided_in_this_method": true, "net_moment_μB_per_formula_unit": 0.0, "site_moments_μB": {"Ni1": [1.67, -1.67], "Ni2": [1.67, -1.67], "Cr1": [2.39, -2.39], "Cr2": [2.37, -2.37], "Cr3": [2.41, -2.41], "Cr4": [2.4, -2.4], "Cr5": [2.4, -2.4], "O2": [0.13, -0.13]}, "list_of_orders": [{"order": "the ground state's order (spins opposed in none of the Cr1–Ni1 pairs at 2.39 Å, all of the Cr1–Cr2 pairs at 2.60 Å, all of the Cr5–Ni2 pairs at 2.80 Å, all of the Cr4–Cr4 pairs at 2.92 Å, none of the Cr1–Cr3 pairs at 3.58 Å, none of the Cr3–Cr4 pairs at 3.67 Å and all of the Cr5–Ni1 pairs at 3.84 Å)", "energy_meV_per_magnetic_atom": -39}, {"order": "spins opposed in half of the Cr1–Ni1 pairs at 2.39 Å, all of the Cr1–Cr2 pairs at 2.60 Å, all of the Cr5–Ni2 pairs at 2.80 Å, all of the Cr4–Cr4 pairs at 2.92 Å, none of the Cr1–Cr3 pairs at 3.58 Å, none of the Cr3–Cr4 pairs at 3.67 Å and half of the Cr5–Ni1 pairs at 3.84 Å", "energy_meV_per_magnetic_atom": -39}, {"order": "spins opposed in all of the Cr1–Ni1 pairs at 2.39 Å, all of the Cr1–Cr2 pairs at 2.60 Å, none of the Cr5–Ni2 pairs at 2.80 Å, all of the Cr4–Cr4 pairs at 2.92 Å, none of the Cr1–Cr3 pairs at 3.58 Å, none of the Cr3–Cr4 pairs at 3.67 Å and none of the Cr5–Ni1 pairs at 3.84 Å", "energy_meV_per_magnetic_atom": -38}, {"order": "Cr opposed to Ni (spins opposed in all of the Cr1–Ni1 pairs at 2.39 Å, none of the Cr1–Cr2 pairs at 2.60 Å, all of the Cr5–Ni2 pairs at 2.80 Å, none of the Cr4–Cr4 pairs at 2.92 Å, none of the Cr1–Cr3 pairs at 3.58 Å, none of the Cr3–Cr4 pairs at 3.67 Å and all of the Cr5–Ni1 pairs at 3.84 Å)", "energy_meV_per_magnetic_atom": -4.4}, {"order": "parallel spins", "energy_meV_per_magnetic_atom": 0}]}, "structure": {"cell": {"a": 4.965, "c": 14.051}, "sites": [["Ni", "1a", 0, 0, 0], ["Ni", "2d", "1/3", "2/3", 0.02], ["Cr", "2c", 0, 0, 0.1719], ["Cr", "2c", 0, 0, 0.3529], ["Cr", "2d", "1/3", "2/3", 0.3241], ["Cr", "2d", "1/3", "2/3", 0.514], ["Cr", "2d", "1/3", "2/3", 0.8208], ["O", "6g", 0.005, 0.315, 0.7426], ["O", "6g", 0.0305, 0.6872, 0.9114], ["O", "6g", 0.0287, 0.3602, 0.4194]], "relaxed_in": "r²SCAN+U (U = 2.4 eV on Ni and 1 eV on Cr)", "starting_structure": "a calculated one from the Open Quantum Materials Database"}, "ground_state": {"method": "r²SCAN+U", "program": "dft", "energy_above_hull_meV_per_atom": 51}, "notes_on_the_results": {"notes": ["By their coarse meshes of k-points, the list's energies can be several meV off.", "Spins are parallel out to 2.42 Å, and opposed in all of the Cr1–Cr2 pairs at 2.54 Å and in all of the Cr3–Cr4 pairs at 2.67 Å.", "This is the lowest state found from 68 collinear starts. The list's distances and energies, per Ni or Cr atom, are from rougher runs with fewer k-points, on the structure relaxed from parallel spins. With the two compared states relaxed and with the full k-points, this state lies 49 meV per Ni or Cr atom below parallel spins. The list leaves out further states, from −37 up."]}}